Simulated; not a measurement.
{"formula": "Sn3Se4", "space_group": "R-3m", "property": "electric field gradients and quadrupole couplings", "method": {"name": "r²SCAN+rVV10", "program": "dft", "known_error": "In our tests on 74 crystals, 83 quadrupole couplings of various elements lay typically 10% from the measured ones, and within 25% four times in five, though small ones can be far off."}, "notes": ["Spin–orbit coupling is left out, which can move the gradients at and beside Sn. In our tests it moved some heavy elements' by next to nothing, and Bi's in Bi₂Se₃ by over half."], "caution": "Some of these results are doubtful; see the notes after them.", "structure": {"cell": {"a": 4.046, "c": 39.178}, "sites": [["Sn", "3a", 0, 0, 0], ["Sn", "6c", 0, 0, 0.2409], ["Se", "6c", 0, 0, 0.1295], ["Se", "6c", 0, 0, 0.3756]], "relaxed_in": "r²SCAN+rVV10", "starting_structure": "a calculated one from the Alexandria database"}, "values": {"sites": null}, "ground_state": {"method": "r²SCAN+rVV10", "program": "dft", "energy_above_hull_meV_per_atom": 39, "magnetic_order": "none"}, "notes_on_the_results": {"notes": ["The gradients are for atoms at rest. Vzz is the tensor's principal value of largest size, in 10²¹ V/m², and η its asymmetry. A site's number counts its element's sites in the structure's order. None is given as a value, since a gradient at Se didn't settle.", "At Se1, Vzz = −3.26 along c and η = 0.", "The gradient at Se2 didn't settle, since its Vzz of about −0.65 changes by 0.36 on a coarser mesh of k-points.", "By Löwdin's projections, Se1's p orbital along the axis of Vzz holds 1.53 electrons, and the two across it 1.44 each on average. These counts move charge from anions to cations, so they compare only between sites with like neighbours, and to about 0.03 electron. In our tests an imbalance of under 0.2 electron followed the gradient poorly.", "Vzz at other sites: Sn1 −1.17, Sn2 −2.06.", "At another element's site that isn't called unsure, a coarser mesh of k-points may change the gradient by up to a quarter, or by 0.04 × 10²¹ V/m² where it is small."]}, "run_times": {"this_property": ["r²SCAN+rVV10 single point with electric field gradients, 2 runs (7 atoms): 7 s (1,024 k-points) and 12 s (2,000 k-points) on 16 vCPUs (AMD EPYC).", "r²SCAN+rVV10 single point (7 atoms, 432 k-points): 17 s on 4 vCPUs (AMD EPYC).", "Together these used 6.2 vCPU-minutes."]}}